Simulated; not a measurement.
{"formula": "CsAc(SO4)2", "space_group": "P2_1/m", "property": "electric field gradients and quadrupole couplings", "method": {"name": "r²SCAN", "program": "dft", "known_error": "In our tests on 74 crystals, 83 quadrupole couplings of various elements lay typically 10% from the measured ones, and within 25% four times in five, though small ones can be far off."}, "notes": ["The gradients are for atoms at rest. Vzz is the tensor's principal value of largest size. A coupling is the size of eQVzz/h, for the isotope's tabulated quadrupole moment Q (Stone, IAEA, INDC(NDS)-0833, 2021). A site's number counts its element's sites in the structure's order.", "We haven't compared a gradient at Ac with measurement, so the known error doesn't cover it.", "The values leave out spin–orbit coupling.", "The remaining notes are on the crystal's structure and ground state.", "The gap in r²SCAN is typically 20 to 30% too narrow, by our tests."], "caution": "Some of these results are doubtful; see the notes after them.", "values": {"sites": {"Cs": {"Vzz_1e21_V_per_m2": -4.18, "asymmetry": 0.13, "isotope": "133Cs", "quadrupole_coupling_size_MHz": 0.347, "highest_NQR_line_MHz": 0.074}, "Ac": {"Vzz_1e21_V_per_m2": -22.8, "asymmetry": 0.75}, "S1": {"Vzz_1e21_V_per_m2": 0.6, "asymmetry": 0.05, "isotope": "33S", "quadrupole_coupling_size_MHz": 1.01, "highest_NQR_line_MHz": 0.506}, "S2": {"Vzz_1e21_V_per_m2": -0.33, "asymmetry": 0.91, "isotope": "33S", "quadrupole_coupling_size_MHz": 0.56, "highest_NQR_line_MHz": 0.316}, "O1": {"Vzz_1e21_V_per_m2": 13.7, "asymmetry": 0.05, "Vzz_axis": "towards a neighbouring S", "isotope": "17O", "quadrupole_coupling_size_MHz": 8.47, "highest_NQR_line_MHz": 2.54}, "O2": {"Vzz_1e21_V_per_m2": 12.8, "asymmetry": 0.23, "Vzz_axis": "towards a neighbouring S", "isotope": "17O", "quadrupole_coupling_size_MHz": 7.94, "highest_NQR_line_MHz": 2.36}, "O3": {"Vzz_1e21_V_per_m2": 14.0, "asymmetry": 0.06, "Vzz_axis": "towards a neighbouring S", "isotope": "17O", "quadrupole_coupling_size_MHz": 8.66, "highest_NQR_line_MHz": 2.6}, "O4": {"Vzz_1e21_V_per_m2": 13.9, "asymmetry": 0.01, "Vzz_axis": "towards a neighbouring S", "isotope": "17O", "quadrupole_coupling_size_MHz": 8.58, "highest_NQR_line_MHz": 2.57}, "O5": {"Vzz_1e21_V_per_m2": 12.9, "asymmetry": 0.13, "Vzz_axis": "towards a neighbouring S", "isotope": "17O", "quadrupole_coupling_size_MHz": 8.0, "highest_NQR_line_MHz": 2.39}, "O6": {"Vzz_1e21_V_per_m2": 13.7, "asymmetry": 0.05, "Vzz_axis": "towards a neighbouring S", "isotope": "17O", "quadrupole_coupling_size_MHz": 8.48, "highest_NQR_line_MHz": 2.54}}}, "structure": {"cell": {"a": 7.467, "b": 5.541, "c": 9.753, "beta": 100.59}, "sites": [["Cs", "2e", 0.1887, 0.25, 0.1913], ["Ac", "2e", 0.3088, 0.25, 0.7222], ["S", "2e", 0.6894, 0.25, 0.0763], ["S", "2e", 0.7766, 0.25, 0.5694], ["O", "2e", 0.5646, 0.25, 0.9411], ["O", "2e", 0.5901, 0.25, 0.1959], ["O", "2e", 0.6228, 0.25, 0.6464], ["O", "2e", 0.9494, 0.25, 0.6719], ["O", "4f", 0.1952, 0.5303, 0.9103], ["O", "4f", 0.2333, 0.5309, 0.5174]], "relaxed_in": "r²SCAN", "starting_structure": "a guess, made by putting other elements into another crystal's structure, and relaxing or resizing it with learned potentials"}, "ground_state": {"method": "r²SCAN", "program": "dft", "energy_above_hull_meV_per_atom": 0, "magnetic_order": "none"}, "notes_on_the_results": {"notes": ["By Löwdin's projections, O3's p orbital along the axis of Vzz holds 1.43 electrons, and the two across it 1.77 each on average; O4's p orbital along the axis of Vzz holds 1.43 electrons, and the two across it 1.77 each on average; O6's p orbital along the axis of Vzz holds 1.43 electrons, and the two across it 1.77 each on average. These counts move charge from anions to cations, so they compare only between sites with like neighbours, and to about 0.03 electron. In our tests such counts followed large changes of a gradient, but not always those of about 10%.", "Where the asymmetry is near 1, Vzz's sign and axis say little.", "The remaining notes are on the crystal's structure and ground state.", "The crystal's relaxation began in space group P-1 with 24 atoms in the primitive cell, and ended within 0.03 Å of the higher symmetry of space group P2_1/m."]}, "run_times": {"this_property": ["r²SCAN single point with electric field gradients (24 atoms, 96 k-points): 12 s on 16 vCPUs (AMD EPYC).", "r²SCAN single point (24 atoms, 96 k-points): 25 s on 16 vCPUs (AMD EPYC).", "Together these used 9.9 vCPU-minutes."]}}